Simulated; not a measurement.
{"formula": "FeSi2", "space_group": "Cmce", "property": "electronic permittivity and Born charges", "method": {"name": "HSE06 perturbation theory, with the ions held, on the structure from r²SCAN", "program": "dft", "known_error": "In our tests of HSE06 on 19 crystals without moments, the electronic permittivity was typically 2% from the measured one, and at worst 35% too low."}, "notes": ["The structure's stability wasn't tested in HSE06.", "The remaining notes are on the crystal's structure and ground state.", "In an intermetallic compound, boride, carbide or silicide of a transition metal, the gap in r²SCAN can be too wide as well as too narrow."], "caution": "Some of these results are doubtful; see the notes after them.", "structure": {"cell": {"a": 9.814, "b": 7.704, "c": 7.755}, "sites": [["Fe", "8d", 0.2168, 0, 0], ["Fe", "8f", 0, 0.1932, 0.1878], ["Si", "16g", 0.1267, 0.0444, 0.727], ["Si", "16g", 0.1282, 0.2265, 0.4506]], "relaxed_in": "r²SCAN", "starting_structure": "a measured one from the Crystallography Open Database"}, "values": {"electronic_permittivity": null, "refractive_index": null, "principal_refractive_indices": null, "birefringence": null, "reflectance_below_the_gap": null, "electronic_polarisability_Å3_per_formula_unit": null, "electronic_permittivity_tensor": null, "born_charges_e": null}, "ground_state": {"method": "r²SCAN", "program": "dft", "energy_above_hull_meV_per_atom": 0, "magnetic_order": "none"}, "notes_on_the_results": {"notes": ["The numbers that follow are only as calculated, and are too unsure to count as results. The response to a field didn't converge with the k-points of our usual mesh, and no finer one was run.", "Electronic permittivity ε∞, with the ions held: 16.92 along a, 18.15 along b and 18.15 along c, with a mean of 17.74. Well below the gap and above the vibrations, the mean gives a refractive index of 4.212, and the birefringence is 0.146.", "Born charges in e, as means over directions: Fe1 −6.75, Fe2 −6.45 (principal values −6.96, −6.79 and −5.60), Si1 +3.24, Si2 +3.35 (principal values +3.06, +3.39 and +3.61).", "Where the gap without exact exchange is narrow or closed, as it is here, HSE06's electronic permittivity can be far off."]}, "run_times": {"this_property": ["HSE06 single point (24 atoms, 32 k-points): 2.2 min on 16 vCPUs (AMD EPYC).", "HSE06 DFPT permittivity and Born charges with their ground state (24 atoms, 32 k-points): 70 min on 16 vCPUs (Intel Xeon).", "Together these used 19 vCPU-hours."]}}